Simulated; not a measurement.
{"formula": "ZnPt2O6", "space_group": "P-31m", "property": "electric field gradients and quadrupole couplings", "method": {"name": "r²SCAN", "program": "dft", "known_error": "In our tests on 74 crystals, none a known magnet or with a U, 83 quadrupole couplings lay typically 10% from the measured ones, but small ones can be far off, and in four salts with nearly degenerate d orbitals Fe's Mössbauer splittings were mostly 1.6 to 3 times too large."}, "notes": ["The gradients are for atoms at rest. Vzz is the tensor's principal value of largest size. A coupling is the size of eQVzz/h, for the isotope's tabulated quadrupole moment Q (Stone, IAEA, INDC(NDS)-0833, 2021).", "Spin–orbit coupling is left out, which can move the gradients at and beside Pt. In our tests it moved some heavy elements' by next to nothing, and Bi's in Bi₂Se₃ by over half.", "The gradients are those of the magnetic state, whose order, uneven filling of the orbitals or slight distortion can give a site a gradient or an asymmetry that the structure's symmetry forbids. Where it makes a site's atoms differ, the largest is given. An NQR line leaves out the hyperfine field of that order, which would split it.", "The remaining notes are on the crystal's structure and ground state.", "Without a U, r²SCAN can turn an insulating oxide or halide with moments into a metal.", "r²SCAN can give a metal moments that are too large, or that the real one lacks, and can choose the wrong order."], "caution": "Some of these results are doubtful; see the notes after them.", "values": {"sites": {"Zn": {"Vzz_1e21_V_per_m2": 0.46, "asymmetry": 0.0, "Vzz_axis": "along c", "isotope": "67Zn", "quadrupole_coupling_size_MHz": 1.36, "highest_NQR_line_MHz": 0.408}, "Pt": {"Vzz_1e21_V_per_m2": null}, "O": {"Vzz_1e21_V_per_m2": -10.0, "asymmetry": 0.3, "isotope": "17O", "quadrupole_coupling_size_MHz": 6.21, "highest_NQR_line_MHz": 1.83}}}, "structure": {"cell": {"a": 5.154, "c": 4.284}, "sites": [["Zn", "1a", 0, 0, 0], ["Pt", "2d", "1/3", "2/3", 0.5], ["O", "6k", 0.3496, 0, 0.255]], "relaxed_in": "r²SCAN", "starting_structure": "a calculated one from the Alexandria database"}, "ground_state": {"method": "r²SCAN", "program": "dft", "energy_above_hull_meV_per_atom": 124, "magnetic_order": "ferromagnetic"}, "notes_on_the_results": {"notes": ["In 10²¹ V/m², Vzz comes out as +4.81 (asymmetry 0.00) at Pt. That isn't given as a value, since it's what is left of large parts that cancel, on which our codes have disagreed.", "At O, a coarser mesh of k-points may change the gradient by up to a quarter, or by 0.04 × 10²¹ V/m² where it is small.", "The remaining notes are on the crystal's structure and ground state.", "The Pt ions lie on a symmetry axis and, by a rough count from the net moment, may have their d level partly filled, and no run started from a Jahn–Teller distortion that alternates from ion to ion. So r²SCAN could have missed a gap that needs such a distortion, or an order of the orbitals or charges.", "Spin–orbit coupling takes the ground state's density of states at the Fermi level from 0.32 to 0.45 per eV per atom."]}, "run_times": {"this_property": ["r²SCAN single point with electric field gradients, 2 runs (9 atoms, spin-polarised): 31 s (2,058 k-points) and 50 s (4,864 k-points) on 16 vCPUs (AMD EPYC)."]}}